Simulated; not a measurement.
{"title": "The residual resistivity of TiSi2 (C54) with Nb on sites of Ti, 11.9 for each 100 of all its sites, which is 36% of its Ti sites", "composition, at.%": {"Ti": 21.4, "Si": 66.7, "Nb": 11.9}, "the perfect crystal": "TiSi2 (C54), Fddd (70)", "series": ["The residual resistivity of TiSi2 (C54) with Nb on sites of Ti", "The residual resistivity of TiSi2 (C54) with defects, about 12 for each 100 of all the crystal's sites", "The residual resistivity of silicides with Nb on sites of the other element, about 12 for each 100 of all the crystal's sites"], "method": "The Kubo–Greenwood formula, summed by our own script on the levels and velocities of plane-wave PAW DFT in VASP 6.6.1, in r²SCAN, PBEsol and LDA, all on structures that PBEsol relaxed at 400 eV on 2×2×2 k-points. Each method has one self-consistent run on each cell, on 8 other inequivalent k-points, at 400 eV, with a Gaussian smearing of 0.1 eV and the PBE PAW datasets Si, Ti_pv and Nb_pv. The runs have no spin, and no moments were tried. A periodic cell conducts perfectly by itself, so each one's conductivity, as a mean over directions, was summed with an added scattering rate η of 0.1 to 0.5 eV (a Lorentzian's half width), and fitted to 1/(ρ + aη) + cη. The result is the cells' mean ρ, and the extrapolation is our own. The atoms are at rest, so it leaves out phonons, as well as grain boundaries, surfaces, spin–orbit coupling and localisation beyond the cell.", "structures found by": "Three supercells of different shapes each had 70 Ti and 140 Si sites. In each, 25 random Ti atoms were replaced by Nb. Each cell was shaken and relaxed on the learned potential PET-MAD, and PBEsol then relaxed its atoms and its cell. The disorder is frozen in, and wasn't annealed. We didn't calculate whether the crystal would hold so much, or would hold it in this form, so a real film may instead have other defects, clusters or a second phase.", "our tests": "We compared about 680 of our results with about 3 defects for each 100 sites, in PBEsol, with the dilute limit by another method and program, which they needn't match exactly. In hosts with ample carriers, about 530 defects with no spin gave a median of 0.99 times that limit, with four fifths between 0.78 and 1.22 times, and all between 0.3 and 2.5. Another 70 weak scatterers, whose limit is under 5 µΩ·cm, gave 0.8 to 2.3 times, and 34 that were run with spin 0.2 to 1.9. In semimetals and other hosts with few carriers, 46 gave 0.1 to 3.3 times. That leaves out the cases that we call unresolved and ten whose guests lay in another place, and no larger amount was compared. The functionals share these errors, so their spread is no bound on them.", "lab check": "This method narrowly passed its lab check on crystals. r²SCAN (or PBEsol, for three with moments) was off by a factor of 1.32 on average, where our limit for passing is 1.35, against the measured residual resistivities of 21 crystals with 2 to 26% of vacancies or solutes. It gave 0.6 to 1.3 times the measured value, but 3.5 times for one nitride whose perfect crystal is unstable. It put in the right order all ten pairs that differ only in amount, and whose measured values differ by over 20%. None had interstitials or exchanged atoms, and none was of NiAl, TiN, Ru, Mo, Rh or Ir.", "doubts": ["Some of these results are doubtful; see the notes after them."], "results": {"r²SCAN": {"the residual resistivity, in µΩ·cm": 20.6, "the same from each cell alone, µΩ·cm": [23.6, 17.8, 20.4], "the same from η of 0.2 to 0.6 eV, µΩ·cm": 29.6, "the same for the perfect crystal, which should give zero, µΩ·cm": 1.1, "states at the Fermi level, per eV and atom": 0.18, "the perfect crystal's states there": 0.36}, "PBEsol": {"the residual resistivity, in µΩ·cm": 20.6, "the same from each cell alone, µΩ·cm": [23.6, 16.8, 21.3], "the same from η of 0.2 to 0.6 eV, µΩ·cm": 30.0, "the same for the perfect crystal, which should give zero, µΩ·cm": 1.4, "states at the Fermi level, per eV and atom": 0.19, "the perfect crystal's states there": 0.39}, "LDA": {"the residual resistivity, in µΩ·cm": 20.4, "the same from each cell alone, µΩ·cm": [23.5, 16.5, 21.2], "the same from η of 0.2 to 0.6 eV, µΩ·cm": 29.9, "the same for the perfect crystal, which should give zero, µΩ·cm": 1.4, "states at the Fermi level, per eV and atom": 0.19, "the perfect crystal's states there": 0.4}}, "the methods' range, as % of their mean": 1, "the resistivity over the number of defects for each 100 of all the sites, µΩ·cm": {"r²SCAN": 1.7, "PBEsol": 1.7, "LDA": 1.7}, "each element's rough share of the states at the Fermi level within the atoms' spheres, in r²SCAN, %": {"Ti": 55, "Si": 18, "Nb": 27}, "the relaxed cells, in PBEsol": {"density, g/cm³": 4.74, "the perfect crystal's density, g/cm³": 4.18, "swelling over the perfect crystal with as many sites, % by volume (unsure by 0.5 points or more)": 1.8, "the largest principal strain of any cell against the perfect crystal, at equal volumes, % (unsure by up to 2 points)": 0.2, "rms move of the atoms from their sites, Å": 0.03, "shortest and typical distance from an atom of the first element to the nearest of the second, Å": {"Nb–Nb": [3.18, 3.21], "Nb–Ti": [3.18, 3.19], "Nb–Si": [2.56, 2.57], "Ti–Ti": [3.18, 3.19], "Ti–Si": [2.52, 2.54], "Si–Si": [2.49, 2.51]}}, "the first cell": {"vectors, Å": [[-4.781, -12.346, 4.283], [4.782, 4.109, 12.831], [-11.956, 8.229, 4.274]], "atoms, Å": [["Si", -15.57, -3.36, 10.68], ["Si", -3.58, -8.97, 6.43], ["Si", -14.34, -2.82, 12.84], ["Si", -2.37, -5.41, 8.58], ["Si", -3.57, -3.39, 6.43], ["Si", -3.57, -0.71, 6.42], ["Si", -2.39, -2.77, 8.56], ["Si", -2.4, 2.74, 8.57], ["Si", -1.24, 0.73, 6.44], ["Si", -1.22, 3.33, 6.43], ["Si", -0.02, 1.29, 8.58], ["Si", -4.75, -5.41, 12.86], ["Si", -3.55, -7.48, 10.69], ["Si", -3.57, -4.81, 10.7], ["Si", -2.37, -6.88, 12.84], ["Si", -2.41, -1.36, 12.83], ["Si", -1.21, -3.41, 10.69], ["Si", -1.24, -0.74, 10.68], ["Si", -0.04, -2.82, 12.84], ["Si", -0.01, 2.78, 12.84], ["Si", 1.22, 0.76, 10.68], ["Si", 1.21, 3.37, 10.72], ["Si", 2.39, 1.36, 12.84], ["Si", -2.39, -5.49, 17.1], ["Si", -1.2, -7.53, 14.97], ["Si", -1.22, -4.87, 14.94], ["Si", -4.8, -11.01, 4.27], ["Si", -4.78, -5.42, 4.26], ["Si", 1.2, -3.34, 14.97], ["Si", 1.22, -0.74, 14.99], ["Si", -2.35, -6.91, 4.27], ["Si", -2.41, -1.36, 4.28], ["Si", -1.22, -3.37, 2.17], ["Si", -1.22, -0.75, 2.12], ["Si", -11.95, 5.43, 8.55], ["Si", -4.78, -9.54, 8.54], ["Si", -5.95, 0.71, 6.43], ["Si", -5.99, 3.37, 6.4], ["Si", -4.78, 1.31, 8.56], ["Si", -9.53, -5.43, 12.85], ["Si", -3.59, 4.87, 6.42], ["Si", -8.37, -4.81, 10.69], ["Si", -2.4, 5.44, 8.58], ["Si", -7.14, -1.35, 12.83], ["Si", -5.97, -3.37, 10.7], ["Si", -5.98, -0.7, 10.69], ["Si", -4.79, -2.77, 12.83], ["Si", -4.78, 2.77, 12.83], ["Si", -3.59, 0.71, 10.7], ["Si", -3.57, 3.36, 10.72], ["Si", -2.41, 1.34, 12.83], ["Si", -2.43, 6.89, 12.81], ["Si", -1.22, 4.85, 10.72], ["Si", -6.0, -4.86, 14.95], ["Si", 0.02, 5.41, 12.81], ["Si", -4.78, -1.34, 17.1], ["Si", -3.57, -3.38, 14.94], ["Si", -3.61, -0.74, 14.94], ["Si", -2.39, -2.78, 17.1], ["Si", -7.19, -1.3, 4.26], ["Si", -1.2, 0.76, 14.97], ["Si", -1.19, 3.37, 14.97], ["Si", -4.74, -2.79, 4.27], ["Si", -4.78, 2.78, 4.3], ["Si", -3.57, 0.7, 2.14], ["Si", -8.35, -9.01, 6.41], ["Si", -2.41, 1.32, 4.27], ["Si", -7.2, -5.41, 8.54], ["Si", -6.0, -7.46, 6.41], ["Si", -5.97, -4.86, 6.44], ["Si", -4.76, -6.93, 8.57], ["Si", -4.76, -1.32, 8.58], ["Si", -8.39, 4.83, 6.41], ["Si", -8.39, 7.46, 6.41], ["Si", -7.18, 5.38, 8.55], ["Si", -11.95, -1.3, 12.86], ["Si", -10.72, -3.36, 10.68], ["Si", -10.76, -0.73, 10.67], ["Si", -9.54, -2.77, 12.84], ["Si", -9.56, 2.78, 12.83], ["Si", -8.34, 0.73, 10.68], ["Si", -8.37, 3.37, 10.7], ["Si", -7.16, 1.34, 12.83], ["Si", -7.17, 6.95, 12.83], ["Si", -5.98, 4.84, 10.72], ["Si", -5.93, 7.49, 10.71], ["Si", -4.76, 5.42, 12.81], ["Si", -9.58, -1.36, 17.11], ["Si", -8.37, -3.4, 14.97], ["Si", -8.37, -0.78, 14.96], ["Si", -7.19, -2.8, 17.1], ["Si", -7.15, 2.77, 17.1], ["Si", -5.95, 0.72, 14.94], ["Si", -5.97, 3.37, 14.97], ["Si", -4.78, 1.36, 17.1], ["Si", -9.54, 2.81, 4.27], ["Si", -3.59, 4.8, 14.97], ["Si", -3.58, 7.53, 14.96], ["Si", -7.18, 1.28, 4.28], ["Si", -11.95, -5.43, 8.52], ["Si", -10.78, -7.47, 6.43], ["Si", -10.73, -4.85, 6.42], ["Si", -9.56, -6.91, 8.53], ["Si", -9.56, -1.34, 8.55], ["Si", -8.41, -3.38, 6.43], ["Si", -8.39, -0.73, 6.42], ["Si", -7.19, -2.79, 8.58], ["Si", -7.17, 2.77, 8.59], ["Si", -13.13, 0.73, 10.7], ["Si", -1.18, -4.82, 6.42], ["Si", -11.98, 1.36, 12.83], ["Si", -0.03, -1.33, 8.54], ["Si", -10.78, 4.81, 10.69], ["Si", -10.76, 7.47, 10.72], ["Si", -9.57, 5.39, 12.83], ["Si", 2.43, 2.8, 8.58], ["Si", -8.37, 8.98, 10.72], ["Si", -13.14, -0.69, 14.98], ["Si", -7.17, 9.57, 12.83], ["Si", -0.02, -5.47, 12.83], ["Si", -10.78, 0.73, 14.99], ["Si", -10.79, 3.35, 14.95], ["Si", -9.58, 1.33, 17.1], ["Si", -9.54, 6.9, 17.13], ["Si", -8.35, 4.83, 14.95], ["Si", -8.39, 7.5, 14.95], ["Si", -7.17, 5.42, 17.13], ["Si", -7.18, 11.0, 17.1], ["Si", -5.96, 8.99, 14.95], ["Si", -10.78, -0.74, 19.22], ["Si", -9.54, 5.45, 4.27], ["Si", -14.35, -1.31, 8.52], ["Si", -8.37, 0.77, 19.24], ["Si", -13.13, -0.75, 6.43], ["Si", -11.91, -2.8, 8.53], ["Si", -11.96, 2.76, 8.56], ["Si", -10.77, 0.7, 6.42], ["Si", -10.77, 3.37, 6.45], ["Si", -9.59, 1.3, 8.58], ["Si", -9.59, 6.89, 8.54], ["Ti", -1.2, -6.17, 10.7], ["Ti", -2.39, -8.23, 8.56], ["Ti", -1.19, 2.05, 10.7], ["Ti", -2.4, -0.01, 8.56], ["Ti", -3.59, -6.18, 14.97], ["Ti", -1.19, -2.06, 14.97], ["Ti", -2.39, -4.12, 12.83], ["Ti", -3.59, -2.05, 2.14], ["Ti", -5.98, -10.3, 6.41], ["Ti", 2.39, 4.11, 12.83], ["Ti", -1.2, -2.06, 6.41], ["Ti", -2.39, -4.12, 4.3], ["Ti", -3.59, 6.17, 10.69], ["Ti", -5.98, -2.07, 14.97], ["Ti", -7.17, -4.12, 12.82], ["Ti", -3.59, 2.05, 14.97], ["Ti", -4.78, -0.01, 12.82], ["Ti", -2.39, 4.11, 12.84], ["Ti", -8.37, -6.17, 6.4], ["Ti", -3.59, 2.05, 6.42], ["Ti", -4.79, -0.01, 4.28], ["Ti", -3.59, -2.06, 10.7], ["Ti", -4.78, -4.11, 8.56], ["Ti", -10.76, -2.06, 14.97], ["Ti", -8.37, 2.05, 14.97], ["Ti", -7.17, 4.1, 12.83], ["Ti", -8.37, -2.06, 19.24], ["Ti", -4.78, 8.23, 12.83], ["Ti", -10.76, -2.05, 6.41], ["Ti", -4.78, 4.11, 17.11], ["Ti", -7.17, 4.11, 4.27], ["Ti", -8.37, -2.05, 10.7], ["Ti", -9.56, -4.12, 8.56], ["Ti", -5.97, 2.05, 10.7], ["Ti", -7.17, -0.01, 8.55], ["Ti", 0.0, -4.11, 8.55], ["Ti", -8.36, 10.28, 14.97], ["Ti", -9.57, 8.23, 12.83], ["Ti", -10.76, 2.05, 19.24], ["Ti", -11.96, 0.0, 17.11], ["Ti", -13.15, 2.06, 6.42], ["Ti", -10.77, 6.17, 6.41], ["Ti", -10.76, 2.06, 10.7], ["Ti", -11.96, 0.0, 8.56], ["Ti", -9.56, 4.11, 8.56], ["Nb", 0.0, 4.11, 8.57], ["Nb", 0.0, -0.01, 12.83], ["Nb", -3.58, -6.16, 6.42], ["Nb", -4.78, -8.24, 4.27], ["Nb", 1.19, 2.06, 6.43], ["Nb", -0.01, -0.01, 4.28], ["Nb", -4.78, 4.1, 8.56], ["Nb", -1.19, 6.16, 14.96], ["Nb", -4.78, -4.12, 17.1], ["Nb", -5.98, -2.05, 6.43], ["Nb", -7.17, -4.12, 4.28], ["Nb", -5.98, -6.16, 10.71], ["Nb", -7.17, -8.24, 8.56], ["Nb", -11.95, -4.11, 12.84], ["Nb", -9.57, 0.0, 12.83], ["Nb", -5.98, 6.16, 14.97], ["Nb", -7.17, -0.01, 17.1], ["Nb", -8.37, 2.05, 6.43], ["Nb", -5.98, 6.18, 6.4], ["Nb", 1.19, -2.06, 10.7], ["Nb", -9.56, 4.1, 17.1], ["Nb", -7.17, 8.23, 17.11], ["Nb", -13.15, -2.05, 10.69], ["Nb", -14.35, -4.12, 8.55], ["Nb", -8.37, 6.17, 10.69]]}, "notes_on_the_results": {"doubts": ["In r²SCAN, PBEsol and LDA a higher range of η moves the value by over 20%."]}, "run_times": ["relaxations with the learned potential PET-MAD, and not DFT, 4 runs (210 atoms): 19 to 32 s each on 4 vCPUs (AMD EPYC, Intel Xeon).", "PBEsol relaxation, in VASP, 4 runs (210 atoms): 601 to 1,916 s each on 32 vCPUs (AMD EPYC, Intel Xeon).", "r²SCAN single point with optical matrix elements, in VASP, 6 runs (210 atoms): 2,737 to 3,226 s each on 32 vCPUs (AMD EPYC).", "PBEsol single point with optical matrix elements, in VASP, 6 runs (210 atoms): 1,247 to 2,622 s each on 32 vCPUs (AMD EPYC, Intel Xeon).", "LDA single point with optical matrix elements, in VASP, 6 runs (210 atoms): 875 to 3,197 s each on 32 vCPUs (AMD EPYC, Intel Xeon)."]}